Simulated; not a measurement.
{"film": "amorphous In–Ga–Zn oxide (In:Ga:Zn = 1:4:1)", "defect": "one F in place of an O", "series": "F atoms in place of O in amorphous In–Ga–Zn oxide (In:Ga:Zn = 1:4:1), from site to site", "method": "Plane-wave PAW DFT in our DFT code, at the one k-point (¼, ¼, ¼) and at the film's own fixed lattice. r²SCAN found the structures, with the middle of a smooth cutoff at 330 eV in the searches and then at 540 eV. HSE06, DD-PBE0 and HISS are single points at those structures, at 510 eV. DD-PBE0 has 1/ε∞ = 0.294 of exact exchange, by the film's calculated ε∞, and HISS is a double range-separated hybrid. An even number of electrons was relaxed without spin, and then tested for a lower magnetic state in r²SCAN, but not in the hybrids. \"HSE06, relaxed\" is no single point, but has each structure converged again in HSE06. At each charge DFT relaxed starting structures about the site. Where a first round of those gave a form of the wanted sort, with an even number of electrons, a learned potential proposed more. The lowest form of that sort was taken, which needn't be the lowest in the cell. Where hops were searched, it then settled, step by step, into any lower minimum that it reaches with its charge kept, either over less than 0.2 eV or, if that minimum is no hop away, by a way no higher than its lowest hop. The film wasn't annealed about it. At +1 it's the ion F⁻ at the chosen O's site, or within 2.5 Å of it. At −1, r²SCAN searched for a form that traps two further electrons on metals, of which one lies within 4.2 Å of that site or of the ion. Where there is none, or the level (+1/−1) lies over the conduction edge, it's a shallow donor as far as this search shows, and any such trap is at most metastable. Its starts had the ion at or beside its site, so that form and level are for an ion that has had no time to diffuse away. Parting into a neutral vacancy and a distant ion is often lower, and is estimated apart, where both were calculated. That adds the vacancy's formation energy to that of the added ion that is its cell's lowest in r²SCAN, with no interaction or barrier. Charge 0 wasn't searched, since all three traps of one electron that we tested gave it to the band in a larger cell. A formation energy has the Fermi level at the same method's conduction edge, counts F from ½F₂ and O from ½O₂ at rest, and has Kumagai and Oba's correction for a charge's images. A level (q/q′) is the Fermi level at which those charges' lowest forms tie. Unless they say otherwise, levels are counted from the same method's conduction edge in the perfect cell, with its atoms at rest, so a positive one is in the band. The valence edge is that cell's highest filled level, and a level under it means that the holes would rather be in the band. Two charges' forms may lie at different places, and what is calculated from both then includes the energy of that move. The edges are from a 2×2×2 mesh through Γ. Electrons that spread over more than a quarter of the atoms are the band's, and give no value. Atoms' charges and spins, lengths and harmonic wavenumbers are r²SCAN's, the last with all but the defect's own atoms held. A free energy adds the ideal gases, those atoms' modes and an O₂'s spin states, less the chosen O's three modes for each O of the film that those atoms include or replace, and no other change in the film's vibrations or edges. To see whether the glass itself had relaxed, each of r²SCAN's forms was undone and relaxed, which can miss a gain. A form one hop away wasn't, and may include one. It's the end of a hop that was recorded, and others may end lower. In, Ga and Zn count as bonded to O, F or N within 2.65, 2.35 and 2.5 Å, and to Cl within 0.35 more. Two anions are bonded within 2.1 Å, or 2.3 with Cl. A metal's count of O leaves out an added O₂. Its bond to O is broken or made if it passes that length by 0.15 Å on both sides. Coordinates are in Å from the middle of the defect's anions, or from the O that has most of a lone hole, as are a form's distances to the chosen site and to other forms. The film's change leaves out any atom that is added or taken out, with its bonds.", "film's_making": "The film is modelled by 8 cubic, periodic and stoichiometric cells of 174 atoms, with no surface and no hydrogen of their own. A learned potential cooled each from a melt, at 10 K/ps from 1,900 to 700 K, at no pressure. r²SCAN relaxed the cells to zero pressure, though a cube keeps a shear stress of about 1 GPa, and aged them: it put a vacancy (neutral, and +2) or a proton at each O, or a hydride beside each metal atom, relaxed, undid that and relaxed again, and kept any form that was over 0.04 eV lower with no O–O or metal–metal bond. A wider search can still find lower ones. A sputtered or ALD film isn't made so, and its structure may differ.", "known_errors": "At 30 sites of ten such defects in three compositions, r²SCAN's search was repeated with up to twice the starts and other random shakes. Of their 55 forms, 51 kept their energy within 0.05 eV. The other four differed by 0.3 to 0.5 eV (20 to 35% of r²SCAN's mean gap), two each way, so a search can miss a lower form. The two that fell were among the five traps beside F or Cl, so the level (+1/−1) may well be too high, there by 0.15 eV. In cells four times as large, relaxed again in r²SCAN at the lower cutoff and with no new search, 55 formation energies moved by 0.13 eV, and 39 levels by 0.12 (root mean squares; both about 9% of that gap). Those of charged added O, of two holes and of two trapped electrons moved by up to 0.5. At the same structures, 16 r²SCAN levels differed in VASP by 0.04 eV, and 47 formation energies by 0.08 (root mean squares; 3 and 6% of that gap). From each method's conduction edge, 27 two-electron levels of added O, and of N, F or Cl in an O's place, lay on average 0.60 eV higher in r²SCAN than in the RPA with G₀W₀'s edge, and 0.42 higher in HSE06 (20 and 14% of G₀W₀'s gap). DD-PBE0's and HISS's differed from the RPA's by 2 and 4% of it (root mean squares).", "lab_check": "No energy or level of this defect in an amorphous film was compared with a measurement, so those and their trends with composition are unchecked. In crystals, the enthalpies of making ZnF₂ and GaF₃ from their metals' oxides and F₂, with O₂ given off, were compared with measured ones, at 298 K and with r²SCAN's harmonic modes. HSE06's were 2.5% off (0.05 eV for each F; a root mean square), within our bar of 0.2 eV, r²SCAN's and DD-PBE0's 3%, and HISS's 6%. In crystalline In₂O₃ and ZnO, r²SCAN's search found no form that traps further electrons. That agrees with measured films of In₂O₃ and (Mg,Zn)O, in which F is a shallow donor, though most of their F gives no carrier. HSE06's gap of amorphous InGaZnO₄ is 21% under measured ones, and DD-PBE0's and HISS's are 8 to 9% over.", "cell": {"atoms": "In12 Ga48 Zn12 O102", "side_Å": 12.91, "film's_density_g/cm³": 5.53}, "site": "cell 1, site 95 (Ga3), an O that was chosen at random, apart from its cell's others", "that_O_in_the_perfect_film": {"its_metals_(and_how_many_O_each_has)": "Ga at 1.81 Å (4 O), Ga at 1.93 Å (6 O), Ga at 1.94 Å (5 O)", "Bader_charge_e": -1.32, "electron's_potential_energy_over_the_mean_at_O_eV": 0.1, "atoms_within_3.5_Å_of_it_xyz": "O 0.00 0.00 0.00; Ga -1.22 1.28 0.39; Ga 0.96 -0.39 -1.63; Ga 1.39 -0.29 1.33; O 2.38 -0.75 -0.15; O 1.69 1.72 1.22; O 0.07 -2.07 -1.75; Ga -0.56 -2.68 -0.12; O -0.96 1.51 2.25; O -2.87 0.67 -0.01; O 0.35 -1.05 2.80; O -1.91 -2.16 1.00; O 1.88 1.56 -1.86; O -0.15 0.44 -3.05; O -1.07 3.08 0.03; O 0.94 -3.11 0.91; Ga 2.16 2.59 -0.38"}, "cell's_gap_eV": {"r²SCAN": 2.08, "HSE06": 3.2, "DD-PBE0": 4.34, "HISS": 4.18, "HSE06, relaxed": 3.25}, "calculated_static_permittivity_in_the_correction": 11.9, "charges": [{"charge": "+1", "starting_structures": "24, of which 1 went to another place or bonding", "it_is": "a fluoride ion", "its_anions": [{"atom": "F", "its_metals_(and_how_many_O_each_has)": "Ga at 1.86 Å (3 O), Ga at 2.09 Å (5 O), Ga at 2.22 Å (4 O)", "Bader_charge_e": -0.8}], "from_the_chosen_site_Å": 0.19, "film's_change": {"furthest_move": "Zn by 1.54 Å", "move_over_0.5_Å": "1 Zn", "bonds_broken": "2 Zn–O", "bonds_made": "2 Zn–O"}, "atoms_within_3.5_Å_xyz": "F 0.00 0.00 0.00; Ga -1.27 1.27 0.48; Ga 1.14 -0.58 -1.65; Ga 1.58 -0.35 1.52; O 2.28 -0.99 -0.04; O 1.73 1.57 1.24; O 0.14 -2.16 -1.58; O -2.78 0.43 0.07; O -0.87 1.46 2.28; Ga -0.45 -2.92 -0.01; O 2.04 1.26 -1.75; O 0.00 0.25 -3.01; O 0.41 -1.06 2.84; O -0.98 2.94 -0.05; O -1.77 -2.34 1.11; Ga 2.28 2.44 -0.37", "its_own_atoms'_wavenumbers_cm⁻¹": [508, 268, 187], "formation_energy_eV": {"r²SCAN": -0.53, "HSE06": -0.29, "DD-PBE0": 0.17, "HISS": 0.04, "HSE06, relaxed": -0.25}, "of_which_the_images'_correction_in_r²SCAN_eV": 0.1, "to_add_for_a_free_energy_eV": {"against": "1 bar of F₂ and 0.2 bar of O₂", "100 °C": -0.07, "250 °C": -0.1, "400 °C": -0.13}}, {"charge": "−1", "starting_structures": "43, of which 21 shared their charge with a band, or had no bond to hold it", "it_is": "a fluoride ion, with two electrons trapped near it", "its_anions": [{"atom": "F", "its_metals_(and_how_many_O_each_has)": "In at 2.04 Å (5 O), Zn at 2.06 Å (4 O)", "Bader_charge_e": -0.79}], "trapped_electrons": {"of_the_highest_filled_level": "Ga with 3 O has 19% (and gains 0.68 e), Ga with 4 O has 16% (and gains 0.58 e)", "closest_of_those_metals": "Ga–Ga at 2.50 Å, against 3.41 in the perfect film"}, "from_the_chosen_site_Å": 3.95, "film's_change": {"furthest_move": "O by 0.97 Å", "move_over_0.5_Å": "4 O, 1 Zn and 1 Ga", "bonds_broken": "1 Ga–O and 2 Zn–O", "bonds_made": "2 Ga–O"}, "atoms_within_3.5_Å_xyz": "F 0.00 0.00 0.00; In 0.93 -1.81 0.09; Zn -1.26 0.69 -1.47; Ga 0.41 2.33 0.24; O -1.39 1.92 0.36; O 1.74 1.71 -0.92; O -1.21 -2.59 -0.09; O 0.82 -1.84 2.23; O 0.69 -2.16 -2.00; Ga -2.30 1.04 1.79; O -2.67 -0.56 -1.45; O 3.01 -0.87 -0.18; O -0.16 0.82 -3.04; O 1.15 2.35 1.89; O -1.04 0.38 3.07", "its_own_atoms'_wavenumbers_cm⁻¹": [498, 224, 191], "trapped_electrons'_Kohn–Sham_level_from_the_conduction_edge_eV": {"r²SCAN": -1.11, "HSE06": -1.87, "DD-PBE0": -2.9, "HISS": -2.54, "HSE06, relaxed": -1.88}, "formation_energy_eV": {"r²SCAN": 1.0, "HSE06": 0.75, "DD-PBE0": 0.27, "HISS": 0.38, "HSE06, relaxed": 0.72}, "of_which_the_images'_correction_in_r²SCAN_eV": 0.11, "to_add_for_a_free_energy_eV": {"against": "1 bar of F₂ and 0.2 bar of O₂"}}], "between_the_charges'_forms_in_r²SCAN_Å": {"+1 and −1": 4.0}, "levels_from_the_conduction_edge_eV": {"(+1/−1)": {"r²SCAN": 0.76, "HSE06": 0.52, "DD-PBE0": 0.05, "HISS": 0.17, "HSE06, relaxed": 0.49}}, "stablest_of_these_charges_at_the_conduction_edge,_before_any_hop": {"r²SCAN": "+1", "HSE06": "+1", "DD-PBE0": "+1", "HISS": "+1", "HSE06, relaxed": "+1"}, "those_methods_agree_on_it": true, "formation_energy_of_this_site's_bare_vacancy,_before_any_settling_elsewhere,_by_charge_eV": {"+2": {"r²SCAN": 4.74, "HSE06": 5.01, "DD-PBE0": 6.03, "HISS": 6.14, "HSE06, relaxed": 5.09}, "0": {"r²SCAN": 4.2, "HSE06": 4.05, "DD-PBE0": 4.17, "HISS": 4.49, "HSE06, relaxed": 4.04}}, "energy_of_filling_it_from_½F₂,_with_electrons_at_the_conduction_edge_eV": {"from charge 0 to +1": {"r²SCAN": -4.73, "HSE06": -4.34, "DD-PBE0": -4.0, "HISS": -4.44, "HSE06, relaxed": -4.3}, "from charge +2 to +1": {"r²SCAN": -5.26, "HSE06": -5.3, "DD-PBE0": -5.86, "HISS": -6.1, "HSE06, relaxed": -5.35}}, "if_it_parts_into_that_vacancy_and_a_distant_ion": {"added_ions_compared_in_this_cell": 2, "formation_energy_of_the_lowest_at_−1_eV": {"r²SCAN": -3.91, "HSE06": -3.94, "DD-PBE0": -4.5, "HISS": -4.68, "HSE06, relaxed": -3.98}, "its_sum_with_the_neutral_vacancy's_eV": {"r²SCAN": 0.29, "HSE06": 0.12, "DD-PBE0": -0.33, "HISS": -0.2, "HSE06, relaxed": 0.06}, "that_sum_over_the_searched_form_at_−1_eV": {"r²SCAN": -0.71, "HSE06": -0.64, "DD-PBE0": -0.6, "HISS": -0.58, "HSE06, relaxed": -0.66}, "level_(+1/−1)_with_that_sum,_from_the_conduction_edge_eV": {"r²SCAN": 0.41, "HSE06": 0.2, "DD-PBE0": -0.25, "HISS": -0.12, "HSE06, relaxed": 0.16}}, "notes": ["At charge +1, this is the form into which it settled while its hops were searched, 0.03 eV under the first search's lowest in r²SCAN. ", "At charge −1 the ion lies 4.0 Å from its site, so that form may be better seen as an added ion near a neutral vacancy.", "In r²SCAN, HSE06, DD-PBE0, HISS and relaxed HSE06 it's a shallow donor here, unless the ion can leave its site behind, and this form at −1 is at most metastable."], "note_on_the_runs": "A run of rough relaxations has up to four, with the time of all and the steps of the longest.", "run_times": ["rough r²SCAN relaxations of a search, in our DFT code, 30 runs (174 atoms): 58 to 3,431 s each on 4 vCPUs (AMD EPYC, AMD EPYC 9755, Intel Xeon).", "relaxations with a learned potential, and not DFT (174 atoms): 7 s on one shared H100.", "r²SCAN relaxation and single point, in our DFT code, 4 runs (174 atoms): 217 to 359 s each on 8 vCPUs (AMD EPYC, AMD EPYC 9755, Intel Xeon, Intel Xeon 6975P-C).", "single points in HSE06, DD-PBE0, HISS, with the search for lower states, in our DFT code, 3 runs (174 atoms): 41 to 43 s each on one H100.", "HSE06 relaxation and single point, in our DFT code, 3 runs (174 atoms): 23 to 25 s each on one H100.", "r²SCAN force constants by finite differences, in our DFT code, 4 runs (174 atoms): 209 to 563 s each on 8 vCPUs (AMD EPYC, Intel Xeon).", "the molecule F₂ in each method, with its modes, in our DFT code (2 atoms): 341 s on 8 vCPUs (Intel Xeon).", "the molecule O₂ in each method, in our DFT code (2 atoms): 68 s on one H200.", "rough r²SCAN relaxations of a search, in our DFT code (174 atoms): 8 s on one H200.", "r²SCAN relaxation and single point, in our DFT code (174 atoms): 13 s on one H100.", "single points in HSE06, DD-PBE0, HISS, with the search for lower states, in our DFT code (174 atoms): 50 s on one H200.", "HSE06 relaxation and single point, in our DFT code (174 atoms): 20 s on one H200.", "single points in r²SCAN, HSE06, DD-PBE0, HISS, with the search for lower states, in our DFT code (174 atoms): 117 s on one H200.", "single points in HSE06, with the search for lower states, in our DFT code (174 atoms): 35 s on one H200."]}